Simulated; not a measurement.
{"formula": "Hf3CoTe", "space_group": "P2_1/m", "property": "plasma frequency and Fermi velocity", "method": {"name": "r²SCAN", "program": "The DFT code and BoltzTraP2 26.3.1", "known_error": "In our tests on 28 metals, its plasma frequencies missed the measured ones by 13% in the median and were mostly too high, most of all in the magnets Fe and FeSn, at 1.7 and 2.6 times the measured."}, "notes": ["BoltzTraP2 interpolated the bands from 770 irreducible k-points. The sums over the Fermi surface are at 300 K, without spin–orbit coupling. The plasma frequency is Drude's, unscreened. All electrons are taken to have one mean free path λ, which isn't calculated. Correlations that make electrons heavier are left out."], "values": {"plasma_frequency_eV": 2.24, "rms_fermi_velocity_1e5_m_per_s": 2.19, "resistivity_times_mean_free_path_1e-16_ohm_m2": 23.9, "lowest_plasma_frequency_eV": 1.89, "highest_plasma_frequency_eV": 2.44, "resistivity_times_mean_free_path_along_best_axis_1e-16_ohm_m2": 20.6, "resistivity_times_mean_free_path_along_worst_axis_1e-16_ohm_m2": 32.4}, "structure": {"cell": {"a": 7.52, "b": 3.875, "c": 7.489, "beta": 112.23}, "sites": [["Hf", "2e", 0.0186, 0.25, 0.2102], ["Hf", "2e", 0.3264, 0.25, 0.9249], ["Hf", "2e", 0.6958, 0.25, 0.4081], ["Co", "2e", 0.0863, 0.25, 0.5955], ["Te", "2e", 0.6631, 0.25, 0.7862]], "relaxed_in": "r²SCAN", "starting_structure": "a calculated one from the Alexandria database"}, "ground_state": {"method": "r²SCAN", "program": "dft", "energy_above_hull_meV_per_atom": 110, "magnetic_order": "none"}, "notes_on_the_results": {"notes": ["The plasma frequency is 2.44 eV along b, 2.35 at 10° from c and 1.89 at 10° from the normal to the bc plane, with a root mean square of 2.24. On their own k-mesh, these sums have 0.81 states per eV and atom at the Fermi level.", "The resistivity times λ is 20.6 × 10⁻¹⁶ Ω m² along b, 21.6 at 8° from c and 32.4 at 8° from the normal to the bc plane, with a harmonic mean of 23.9."]}, "run_times": {"this_property": ["r²SCAN single point with band energies, 5 runs (10 atoms, 240 k-points): from 13 s (bands at 112 k-points) to 46 s (bands at 770 k-points) on 16 vCPUs (Intel Xeon), summing to 2.7 min.", "BoltzTraP2, band interpolation and Boltzmann transport, 3 runs (10 atoms, 7 bands): from 3 s (112 irreducible k-points) to 5 s (770 irreducible k-points) on 4 vCPUs (AMD EPYC), summing to 12 s.", "Together these used 43 vCPU-minutes."]}}